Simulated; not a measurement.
{"formula": "Au2PdAl", "space_group": "Fmmm", "property": "electric field gradients and quadrupole couplings", "method": {"name": "r²SCAN", "program": "our DFT code", "known_error": "These runs use's own PAW data, which differ from the ground state's."}, "notes": ["The gradients are for atoms at rest. Vzz is the tensor's principal value of largest size. A coupling is the size of eQVzz/h, for the isotope's tabulated quadrupole moment Q (Stone, IAEA, INDC(NDS)-0833, 2021). A site's number counts its element's sites in the structure's order.", "Spin–orbit coupling is left out, which can move the gradients at and beside Au. In our tests it moved some heavy elements' by next to nothing, and Bi's in Bi₂Se₃ by over half."], "caution": "Some of these results are doubtful; see the notes after them.", "values": {"sites": {"Au1": {"Vzz_1e21_V_per_m2": -10.3, "asymmetry": 0.27, "Vzz_axis": "along c", "isotope": "197Au", "quadrupole_coupling_size_MHz": 136, "highest_NQR_line_MHz": 68.7}, "Au2": {"Vzz_1e21_V_per_m2": 12.6, "asymmetry": 0.3, "Vzz_axis": "along c", "isotope": "197Au", "quadrupole_coupling_size_MHz": 167, "highest_NQR_line_MHz": 84.7}, "Pd": {"Vzz_1e21_V_per_m2": 6.56, "asymmetry": 0.71, "isotope": "105Pd", "quadrupole_coupling_size_MHz": 105, "highest_NQR_line_MHz": 29.0}, "Al": {"Vzz_1e21_V_per_m2": -1.79, "asymmetry": 0.57, "isotope": "27Al", "quadrupole_coupling_size_MHz": 6.34, "highest_NQR_line_MHz": 1.8}}}, "structure": {"cell": {"a": 7.741, "b": 7.933, "c": 8.354}, "sites": [["Au", "8f", 0.25, 0.25, 0.25], ["Au", "8g", 0.1882, 0, 0], ["Pd", "8h", 0, 0.3122, 0], ["Al", "8i", 0, 0, 0.2596]], "relaxed_in": "r²SCAN", "starting_structure": "a calculated one from the Alexandria database"}, "ground_state": {"method": "r²SCAN", "program": "our DFT code", "energy_above_hull_meV_per_atom": 36, "magnetic_order": "none"}, "notes_on_the_results": {"notes": ["By Löwdin's projections in our DFT code, Au1's d orbitals hold 9.67 electrons, and dxy + dx²−y² − (dxz + dyz)/2 − dz² is −0.06, with z along the axis of Vzz; Au2's d orbitals hold 9.67 electrons, and dxy + dx²−y² − (dxz + dyz)/2 − dz² is +0.06, with z along the axis of Vzz. These counts move charge from anions to cations, so they compare only between sites with like neighbours, and to about 0.03 electron. A positive imbalance makes Vzz more positive, but uneven p orbitals, which aren't counted, often outweigh it.", "The gradient at Pd is what is left of large parts that cancel. In our repeats of gradients over 0.3 × 10²¹ V/m² that passed our other checks, our DFT code's and VASP's sizes differed by over a quarter at 3 of 36 sites of Pd.", "The gradient at Au1 and Au2 is less sure than the known error says. Those of linear gold(I) were 11 to 38% too small, and those of square-planar gold(III) up to 1.9 mm/s off, most of all where the measured one is near zero.", "At Pd and Al, a coarser mesh of k-points may change the gradient by up to a quarter, or by 0.04 × 10²¹ V/m² where it is small."]}, "run_times": {"this_property": ["Our DFT code, r²SCAN single point with electric field gradients (8 atoms, 15×15×15 k-mesh): 56 s on 4 vCPUs (Intel Xeon).", "Our DFT code, r²SCAN single point with electric field gradients on a coarser k-mesh as a check (8 atoms, 12×12×12 k-mesh): 2.3 min on 4 vCPUs (Intel Xeon).", "Our DFT code, r²SCAN single point (8 atoms, 9×9×9 k-mesh): 26 s on 4 vCPUs (AMD EPYC).", "Together these used 15 vCPU-minutes."]}}